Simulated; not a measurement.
{"formula": "RuPd", "space_group": "P4/nmm", "property": "band gap", "method": {"name": "HSE06, without phonons or spin–orbit coupling", "program": "dft", "known_error": "In our tests HSE06 closed several narrow gaps, of up to 0.3 eV, and an optical one of 0.75 eV. A zero can also be false where the real crystal has a lower symmetry."}, "structure": {"origin_choice": 2, "cell": {"a": 2.71, "c": 7.755}, "sites": [["Ru", "2c", 0.25, 0.25, 0.1099], ["Pd", "2c", 0.25, 0.25, 0.6326]], "relaxed_in": "r²SCAN", "starting_structure": "a calculated one from the Alexandria database"}, "values": {"band_gap_eV": 0.0}, "ground_state": {"method": "r²SCAN", "program": "dft", "energy_above_hull_meV_per_atom": 79, "band_gap_eV": 0.0, "magnetic_order": "none"}, "run_times": {"this_property": ["HSE06 single point with band energies (4 atoms, 288 k-points, bands at 8 k-points): 17 s on 16 vCPUs (AMD EPYC)."]}}